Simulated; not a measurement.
{"formula": "PrP3O9·3H2O", "space_group": "P-6", "property": "orbital make-up of the electronic states", "method": {"name": "r²SCAN, with Löwdin's projections of the states", "program": "our DFT code", "known_error": "In our tests on 61 crystals, our DFT code and VASP agreed within 0.05 eV on a centre and 1 point on a share nine times in ten, but another choice of orbitals often changes a share by 10 to 60% of itself, and typically moves a centre by 0.1 eV, or by 0.3 for an early metal's d and 0.7 for a metal's p."}, "notes": ["Our DFT code projects the states on free atoms' orbitals, made orthogonal by Löwdin's method, and our own script averages over energy, so counts and shares are approximate.", "A shell's centre is the mean energy of the middle 80% of its filled states, over all its element's atoms, and its marks are the means around their 10% and 90% points. Its count includes its share of the bonds, so a formally empty shell has one too.", "Energies are from the valence-band top, and states are counted down to −12 eV. A shell may have gaps between its marks, so its centre is a mean and needn't be a level. Weight in a distant band can pull a mark far out, and the centre too.", "The shares of the highest filled and the lowest empty state are means over any states that are degenerate with them. Those within 0.3 eV can differ, since a flatter band nearby can outweigh that state.", "The d shell of Pr is wide enough to take in part of the neighbours' states, so its weight in the filled states can be too high.", "The remaining notes are on the crystal's structure and ground state.", "Pr is calculated as trivalent, with its 4f electrons held in the core, so their moment and levels are left out. Its PAW file is pslibrary's, regenerated with an added f projector that was set by agreement with VASP.", "Pr's filled 4f level can really lie above the anions' bands, and narrow the gap greatly.", "The gap in r²SCAN is usually too narrow, unless a real 4f level lies inside it."], "caution": "Some of these results are doubtful; see the notes after them.", "values": {"filled_shells": {"Pr 5d": {"electrons_per_atom": 1.1, "centre_eV": -3.55, "lower_mark_eV": -5.6, "upper_mark_eV": -1.2}, "H 1s": {"electrons_per_atom": 0.3, "centre_eV": -6.17, "lower_mark_eV": -6.8, "upper_mark_eV": -3.6}, "P 3p": {"electrons_per_atom": 1.1, "centre_eV": -5.63, "lower_mark_eV": -10.1, "upper_mark_eV": -1.8}, "O 2p": {"electrons_per_atom": 5.0, "centre_eV": -2.88, "lower_mark_eV": -7.0, "upper_mark_eV": -0.4}}, "shares_within_0.3_eV_of_the_valence_band_top_percent": {"O 2p": 98, "the rest": 1}, "shares_within_0.3_eV_of_the_conduction_band_bottom_percent": {"H 1s": 21, "O 2p": 4, "the rest": 74}, "shares_of_the_highest_filled_state_percent": {"O 2p": 99, "the rest": 1}, "shares_of_the_lowest_empty_state_percent": {"H 1s": 21, "O 2p": 3, "the rest": 76}}, "structure": {"cell": {"a": 6.672, "c": 6.137}, "sites": [["Pr", "1a", 0, 0, 0], ["H", "6l", 0.0402, 0.4929, 0.1242], ["P", "3k", 0.386, 0.279, 0.5], ["O", "3j", 0.0325, 0.3999, 0], ["O", "3k", 0.476, 0.0974, 0.5], ["O", "6l", 0.2668, 0.2617, 0.2905]], "relaxed_in": "r²SCAN", "starting_structure": "a calculated one from the Materials Project"}, "ground_state": {"method": "r²SCAN", "program": "our DFT code", "energy_above_hull_meV_per_atom": 30, "magnetic_order_without_4f_moments": "none"}, "notes_on_the_results": {"notes": ["What a shell has below the lowest energy that is counted, as in the 2s bands of N, O and F, is left out, so its count can be short. That limit may run through a band here, so the marks and centres of P 3p may depend on it.", "The rest of the states lies in shells that aren't named, such as most elements' outer s, or in no orbital, as between the atoms. At the conduction-band bottom it is so large that the named shells are a poor description. Most metals' empty p shells aren't projected on, so their neighbours' counts and shares take in part of that weight."]}, "run_times": {"this_property": ["Our DFT code, r²SCAN single point with density of states (22 atoms, 100 k-points, 900-point k-mesh for the density of states): 22 s on 16 vCPUs (AMD EPYC)."]}}